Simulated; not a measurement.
{"material": "amorphous SiO₂/largely crystalline HfO₂ with an oxide layer of 75% Mo and 25% Te", "family": "dipole layers between amorphous silica and largely crystalline hafnia", "design": {"dopant": "Te", "codopant": "Mo", "share": 75}, "added_cations_1e14_per_cm2": {"Mo": 5.44, "Te": 1.81}, "method": "Learned potentials made this structure. NEP89 quenched the two films, and PET-MAD relaxed them, and then, with every mass set to 25 u, melted the middle of the stack at 5000 K, held it at 3200 K for 4.5 ps, cooled it to 1400 K in 9 ps and then to 100 K, and relaxed it. r²SCAN at 500 eV (PAW, Γ point, dipole correction) then relaxed it for up to 12 steps, towards 0.12 eV/Å. Atoms tagged 0 stayed where the potentials put them, and those tagged 2 moved as one body. The undoped stacks' and crystalline oxides' values were calculated beforehand in the DFT code, with the same PAW files. A threshold shift is the vacuum step of a blank, which is the same stack with a layer of HfO₂, less this stack's.", "check_against_measurements": "This method missed its check: for six elements, differences between mean shifts were 0.32 V off, where 0.25 was allowed and predicting no change gives 0.44. That supports a large change's direction, and not its size. The other quantities are unchecked. No measured shift was compared for Mo. No measured shift was compared for Te.", "limits": "There is no silicon channel, gate metal or fixed charge, and the layer was put at the interface by hand. The potentials have no explicit long-range electrostatics. PET-MAD's energies favour large dipoles more than r²SCAN's do, so it probably exaggerates differences between layers. The slab's free faces can set its gap. The melt's height is fixed by an assumed volume for each oxide, which the added thickness mostly repeats.", "note": "This is one small glass. Its step scatters from glass to glass by 0.6 to 1.2 V, depending on the layer, so only the mean of many is a prediction. A state's shares are as the DFT code divides it among the atoms, and another division would give other shares.", "zero_of_the_shifts": "The blank only adds HfO₂ to HfO₂, which should shift nothing, yet its vacuum step lies 0.26 ± 0.05 V from that of the stack with no layer, for an unknown cause. So the zero of these shifts is unsure by about that much, and those from the blank were mostly more negative than the measured ones.", "threshold_shift_of_all_cells_V": {"mean": -0.479, "standard_error": 0.072, "cells": 123, "mean_from_the_stack_with_no_layer": -0.195}, "r2SCAN": {"vacuum_step_hafnia_less_silica_eV": -2.25, "slab_gap_eV": 1.177, "highest_filled_state_shares": {"O": 0.94, "Si": 0.06, "Hf": 0.0, "Mo": 0.0, "Te": 0.0}, "lowest_empty_state_shares": {"O": 0.37, "Si": 0.0, "Hf": 0.06, "Mo": 0.57, "Te": 0.0}, "threshold_shift_V": 1.234, "largest_force_left_eV_per_angstrom": 0.116, "dopants": {"Mo": {"effective_coordination_number": 4.08, "oxygen_bond_angstrom": 1.801, "share_of_its_oxygens_on_Si": 0.0, "share_of_its_oxygens_on_Hf": 0.65}, "Te": {"effective_coordination_number": 3.17, "oxygen_bond_angstrom": 1.915, "share_of_its_oxygens_on_Si": 0.71, "share_of_its_oxygens_on_Hf": 0.14}}, "Si_O_Si_bridges": 46, "oxygens_on_one_Si": 5, "O_O_bonds": 0}, "structure_from_the_learned_potentials": {"cell_angstrom": [10.5, 10.5, 31.0], "elements": "O Si O O O Si Si Si Si O O Si O O O O Si O O O O O O Si O Si O O O O O Si O O O O Si O O Si O O Si O Si Si O O O Si Si Si Si O Si Si O Si O O O Si Si O O O O O O O O O O Hf O O O Hf Hf Hf O O O Hf O O O O Hf Hf Hf Hf O Hf Hf O O O O O Hf Hf O O O Hf Hf Hf O O O O O O O Hf O O O O O O O Hf O O Hf Hf Hf O O Hf O O O O Hf O O O O O O Hf O Mo O O O O O O Mo O O O O O Mo O O Te O Mo Mo Mo O O O O O O O Te", "tags": "100111011111110000011000110101110111101010111000010100011101000001110001222211122121211111112122112221212221222211121112211212122111221122112212111111111111111111111111111111", "positions_angstrom": [[4.567, 9.129, 12.131], [4.524, 10.298, 6.02], [1.972, 4.996, 6.566], [3.39, 10.429, 10.154], [4.156, 5.473, 11.071], [4.356, 2.46, 12.161], [3.104, 3.962, 7.136], [10.006, 6.875, 12.569], [5.908, 8.77, 11.258], [0.967, 9.051, 10.017], [8.53, 6.42, 12.941], [0.717, 9.951, 11.336], [3.537, 1.124, 12.536], [7.371, 2.833, 10.382], [4.598, 0.019, 7.658], [3.506, 0.895, 5.356], [0.924, 6.164, 7.031], [7.426, 4.479, 6.413], [9.435, 8.549, 8.73], [0.592, 5.66, 12.817], [6.959, 9.96, 11.64], [1.912, 10.171, 6.961], [0.801, 6.593, 8.6], [9.848, 1.529, 6.364], [0.004, 8.009, 13.575], [7.172, 5.884, 12.212], [3.828, 8.836, 5.796], [8.395, 1.492, 12.313], [4.62, 3.964, 6.469], [1.584, 3.229, 13.036], [3.934, 2.922, 10.644], [0.088, 7.74, 9.547], [3.237, 8.404, 8.314], [5.894, 2.032, 12.334], [5.832, 5.795, 13.182], [3.332, 6.282, 13.447], [3.413, 10.189, 11.796], [7.57, 10.186, 7.613], [7.522, 4.139, 12.701], [2.565, 8.672, 6.84], [9.701, 9.763, 11.956], [9.697, 3.078, 6.771], [7.302, 2.754, 11.998], [6.639, 7.456, 11.66], [4.412, 5.327, 12.685], [2.15, 1.126, 6.239], [9.974, 0.565, 7.677], [9.91, 5.659, 6.647], [6.497, 2.114, 7.0], [3.33, 4.366, 10.197], [7.138, 0.727, 6.429], [8.386, 0.079, 11.438], [8.919, 4.444, 7.119], [8.658, 4.427, 8.737], [4.135, 9.626, 8.942], [7.343, 4.255, 9.633], [5.44, 8.96, 9.686], [0.912, 4.331, 11.997], [6.092, 4.233, 8.615], [1.971, 9.6, 12.306], [2.488, 2.455, 7.135], [8.942, 10.105, 8.495], [6.124, 3.7, 7.072], [1.508, 7.546, 6.357], [8.492, 1.073, 5.585], [7.249, 5.47, 10.623], [8.686, 0.347, 9.887], [10.099, 7.082, 10.934], [3.309, 4.565, 8.601], [6.03, 0.002, 5.484], [0.724, 1.404, 5.507], [1.772, 4.521, 10.668], [3.52, 2.665, 23.826], [5.27, 3.781, 24.107], [0.023, 5.191, 23.625], [5.263, 5.152, 25.576], [7.339, 7.103, 20.964], [8.923, 2.917, 19.427], [6.884, 5.186, 21.445], [7.022, 1.198, 25.216], [7.02, 10.442, 23.634], [10.286, 1.539, 20.189], [1.768, 10.402, 25.588], [3.594, 4.732, 21.487], [7.017, 7.915, 23.817], [5.238, 9.248, 21.916], [1.665, 9.077, 21.991], [4.589, 1.636, 17.888], [0.35, 8.646, 15.428], [3.411, 10.337, 21.482], [0.114, 5.142, 21.507], [6.817, 0.226, 21.329], [3.508, 5.192, 23.625], [5.486, 7.854, 20.088], [8.773, 3.78, 24.11], [8.766, 5.155, 25.577], [0.807, 4.435, 16.772], [7.099, 8.675, 16.896], [8.775, 10.402, 25.586], [5.27, 10.403, 25.59], [5.267, 9.033, 24.117], [8.779, 8.362, 20.038], [3.517, 10.441, 23.633], [3.345, 8.364, 20.25], [0.022, 2.665, 23.828], [3.513, 6.443, 25.21], [1.77, 3.782, 24.113], [0.282, 0.226, 21.6], [0.021, 10.443, 23.629], [0.016, 7.917, 23.82], [5.274, 2.345, 25.636], [1.762, 7.596, 25.64], [8.782, 4.284, 21.928], [6.903, 9.366, 19.855], [5.347, 3.884, 22.031], [3.521, 1.196, 25.216], [4.924, 6.226, 21.176], [0.352, 9.314, 19.949], [7.352, 4.353, 19.676], [1.772, 2.345, 25.644], [5.268, 7.593, 25.638], [4.06, 6.241, 16.355], [2.073, 6.3, 21.287], [7.015, 6.446, 25.206], [8.76, 6.965, 18.634], [7.012, 5.191, 23.621], [10.191, 5.852, 17.88], [8.768, 9.033, 24.113], [0.022, 1.194, 25.217], [1.953, 1.14, 21.96], [10.318, 4.466, 19.635], [0.703, 0.432, 18.465], [7.024, 2.666, 23.823], [8.763, 7.595, 25.637], [3.656, 3.597, 19.826], [4.128, 3.774, 13.095], [1.766, 9.033, 24.114], [3.515, 7.916, 23.826], [1.305, 7.019, 18.775], [1.716, 3.984, 22.012], [1.766, 5.153, 25.587], [8.771, 2.346, 25.643], [8.744, 9.717, 21.776], [0.016, 6.447, 25.21], [10.254, 7.112, 21.015], [6.925, 5.098, 17.779], [6.758, 6.23, 16.328], [10.051, 3.425, 11.744], [2.538, 0.228, 19.578], [9.099, 9.959, 18.452], [2.278, 7.993, 15.252], [1.228, 1.876, 15.524], [0.058, 2.892, 16.215], [1.938, 2.129, 18.213], [10.325, 7.034, 16.321], [0.77, 1.102, 11.224], [4.787, 8.478, 18.113], [4.781, 1.05, 20.659], [8.104, 10.12, 16.91], [7.669, 1.745, 20.491], [7.175, 1.03, 16.87], [2.555, 6.17, 15.168], [8.697, 4.382, 17.543], [1.628, 7.778, 20.337], [3.501, 1.901, 19.116], [5.385, 7.617, 16.658], [1.021, 9.847, 16.937], [5.9, 6.343, 18.718], [9.197, 10.01, 15.491], [5.043, 8.542, 15.316], [9.518, 3.156, 14.857], [5.905, 3.86, 17.334], [9.782, 1.934, 17.679], [0.107, 1.964, 12.878]]}, "structure_after_r2SCAN": {"cell_angstrom": [10.5, 10.5, 31.0], "elements": "O Si O O O Si Si Si Si O O Si O O O O Si O O O O O O Si O Si O O O O O Si O O O O Si O O Si O O Si O Si Si O O O Si Si Si Si O Si Si O Si O O O Si Si O O O O O O O O O O Hf O O O Hf Hf Hf O O O Hf O O O O Hf Hf Hf Hf O Hf Hf O O O O O Hf Hf O O O Hf Hf Hf O O O O O O O Hf O O O O O O O Hf O O Hf Hf Hf O O Hf O O O O Hf O O O O O O Hf O Mo O O O O O O Mo O O O O O Mo O O Te O Mo Mo Mo O O O O O O O Te", "tags": "100111011111110000011000110101110111101010111000010100011101000001110001222211122121211111112122112221212221222211121112211212122111221122112212111111111111111111111111111111", "positions_angstrom": [[4.56, 9.102, 12.146], [4.524, 10.298, 6.02], [1.972, 4.996, 6.566], [3.382, 10.412, 10.162], [4.015, 5.446, 11.159], [4.333, 2.399, 12.141], [3.104, 3.962, 7.136], [9.942, 6.812, 12.545], [5.883, 8.72, 11.256], [0.972, 9.008, 10.026], [8.468, 6.362, 12.928], [0.719, 9.89, 11.349], [3.5, 1.081, 12.539], [7.382, 2.796, 10.359], [4.598, 0.019, 7.658], [3.506, 0.895, 5.356], [0.924, 6.164, 7.031], [7.426, 4.479, 6.413], [9.435, 8.549, 8.73], [0.526, 5.59, 12.77], [6.977, 9.862, 11.658], [1.912, 10.171, 6.961], [0.801, 6.593, 8.6], [9.848, 1.529, 6.364], [-0.082, 7.901, 13.624], [7.097, 5.819, 12.22], [3.828, 8.836, 5.796], [8.375, 1.434, 12.303], [4.62, 3.964, 6.469], [1.525, 3.197, 13.011], [3.895, 2.908, 10.645], [0.074, 7.724, 9.541], [3.237, 8.404, 8.314], [5.869, 1.954, 12.253], [5.762, 5.739, 13.204], [3.241, 6.054, 13.681], [3.398, 10.146, 11.794], [7.57, 10.186, 7.613], [7.459, 4.07, 12.706], [2.565, 8.672, 6.84], [9.708, 9.722, 11.982], [9.697, 3.078, 6.771], [7.279, 2.693, 11.971], [6.548, 7.377, 11.661], [4.332, 5.25, 12.758], [2.15, 1.126, 6.239], [9.974, 0.565, 7.677], [9.91, 5.659, 6.647], [6.497, 2.114, 7.0], [3.274, 4.344, 10.194], [7.138, 0.727, 6.429], [8.382, 0.013, 11.444], [8.919, 4.444, 7.119], [8.658, 4.427, 8.737], [4.135, 9.626, 8.942], [7.344, 4.224, 9.622], [5.434, 8.952, 9.69], [0.842, 4.267, 11.938], [6.092, 4.233, 8.615], [1.968, 9.54, 12.31], [2.488, 2.455, 7.135], [8.942, 10.105, 8.495], [6.124, 3.7, 7.072], [1.508, 7.546, 6.357], [8.492, 1.073, 5.585], [7.216, 5.414, 10.637], [8.694, 0.313, 9.907], [10.053, 7.073, 10.929], [3.309, 4.565, 8.601], [6.03, 0.002, 5.484], [0.724, 1.404, 5.507], [1.695, 4.446, 10.607], [2.987, 1.942, 23.95], [4.737, 3.059, 24.231], [-0.509, 4.469, 23.749], [4.731, 4.43, 25.7], [6.821, 6.363, 21.108], [8.436, 2.173, 19.428], [6.376, 4.431, 21.542], [6.49, 0.476, 25.341], [6.488, 9.719, 23.759], [9.806, 0.804, 20.25], [1.236, 9.679, 25.713], [3.069, 4.006, 21.614], [6.485, 7.193, 23.942], [4.707, 8.508, 22.047], [1.146, 8.352, 22.128], [4.3, 0.945, 18.065], [-0.102, 8.006, 15.596], [2.889, 9.613, 21.604], [-0.414, 4.409, 21.611], [6.296, -0.469, 21.444], [2.976, 4.47, 23.75], [4.963, 7.138, 20.245], [8.241, 3.057, 24.234], [8.234, 4.432, 25.701], [0.46, 3.896, 16.904], [6.517, 8.22, 17.052], [8.243, 9.68, 25.711], [4.738, 9.68, 25.714], [4.735, 8.31, 24.241], [8.259, 7.63, 20.188], [2.984, 9.718, 23.757], [2.8, 7.644, 20.379], [-0.51, 1.942, 23.952], [2.981, 5.721, 25.335], [1.238, 3.06, 24.238], [-0.262, -0.5, 21.721], [-0.511, 9.72, 23.753], [-0.516, 7.194, 23.945], [4.741, 1.622, 25.761], [1.23, 6.873, 25.764], [8.249, 3.577, 22.08], [6.398, 8.646, 20.001], [4.825, 3.159, 22.159], [2.989, 0.473, 25.341], [4.391, 5.488, 21.279], [-0.099, 8.613, 20.073], [6.863, 3.602, 19.764], [1.24, 1.622, 25.768], [4.735, 6.87, 25.763], [3.724, 5.515, 16.497], [1.538, 5.546, 21.362], [6.482, 5.723, 25.33], [8.241, 6.244, 18.798], [6.48, 4.468, 23.745], [9.676, 5.233, 17.895], [8.236, 8.31, 24.237], [-0.51, 0.471, 25.341], [1.425, 0.4, 22.047], [9.769, 3.717, 19.765], [0.329, -0.228, 18.589], [6.492, 1.943, 23.947], [8.231, 6.872, 25.762], [3.22, 2.862, 19.96], [4.115, 3.673, 13.126], [1.233, 8.31, 24.238], [2.983, 7.193, 23.951], [0.764, 6.323, 18.867], [1.184, 3.251, 22.133], [1.234, 4.43, 25.712], [8.239, 1.623, 25.768], [8.245, 8.973, 21.922], [-0.516, 5.724, 25.335], [9.749, 6.406, 21.157], [6.471, 4.468, 17.88], [6.368, 5.702, 16.499], [9.996, 3.346, 11.709], [2.151, -0.468, 19.665], [8.658, 9.231, 18.593], [1.675, 7.002, 15.658], [1.042, 1.446, 15.497], [-0.184, 2.301, 16.306], [1.609, 1.41, 18.243], [9.569, 6.446, 16.394], [0.768, 1.046, 11.223], [4.264, 7.777, 18.308], [4.314, 0.337, 20.839], [7.666, 9.554, 17.102], [7.218, 0.991, 20.593], [6.934, 0.59, 17.244], [2.34, 5.366, 15.193], [8.224, 3.719, 17.626], [1.09, 7.054, 20.447], [3.13, 1.19, 19.22], [4.919, 6.999, 16.828], [0.61, 9.221, 17.028], [5.421, 5.638, 18.865], [8.734, 9.395, 15.68], [4.436, 7.928, 15.535], [9.242, 2.64, 15.012], [5.447, 3.269, 17.348], [9.512, 1.284, 17.723], [0.084, 1.892, 12.827]]}, "run_times": ["melt and quench of 2 cells with the learned potential PET-MAD, 64 runs (174 atoms): 2,649 to 7,517 s each on 4 vCPUs (AMD EPYC, Intel Xeon).", "r²SCAN relaxation, 128 runs (174 atoms): 119 to 996 s each on 16 vCPUs (AMD EPYC, Intel Xeon).", "HSE06 single point, 4 runs (174 atoms): 611 to 1,104 s each on 16 vCPUs (AMD EPYC, Intel Xeon)."]}